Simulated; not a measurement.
{"formula": "GaGeTe", "space_group": "R-3m", "property": "Bader charges", "method": {"name": "r²SCAN+rVV10, with Bader's analysis of the density", "program": "our DFT code", "known_error": "In our tests on over 100 crystals, our DFT code's and VASP's mean charges of an element differed by 0.01 e in the median, and by about 0.3 e at most, in perchlorates, where our DFT code's match a calculation with all the electrons."}, "notes": ["A Bader charge is not an oxidation state: in a salt it's usually smaller, and in an alloy it also counts how the atoms share the space.", "Our own script averages the atoms' charges, and gives any maximum of the density on a bond between two like atoms of a non-metal or metalloid to those atoms.", "The values leave out spin–orbit coupling.", "The remaining notes are on the crystal's structure and ground state.", "Without spin–orbit coupling, a narrow gap in r²SCAN+rVV10 of a compound of Sb, Te, Hg or Tl can be too wide as well as too narrow."], "structure": {"cell": {"a": 4.05, "c": 35.077}, "sites": [["Ga", "6c", 0, 0, 0.2472], ["Ge", "6c", 0, 0, 0.178], ["Te", "6c", 0, 0, 0.3835]], "relaxed_in": "r²SCAN+rVV10", "starting_structure": "a calculated one from the Materials Project"}, "values": {"mean_charges_e": {"Ga": 0.56, "Ge": -0.07, "Te": -0.5}, "mean_basin_volumes_Å3": {"Ga": 18.6, "Ge": 24.0, "Te": 40.4}}, "ground_state": {"method": "r²SCAN+rVV10", "program": "our DFT code", "energy_above_hull_meV_per_atom": 0, "magnetic_order": "none"}, "run_times": {"this_property": ["Our DFT code, r²SCAN+rVV10 single point with Bader charges (6 atoms, 338 k-points): 10 s on 4 vCPUs (AMD EPYC)."]}}